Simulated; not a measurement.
{"formula": "Mg2In2Se5", "space_group": "P-3m1", "property": "point defect", "of": {"defect": "Mg vacancy"}, "method": {"name": "HSE06 supercell at one k-point, with the atoms held where r²SCAN+rVV10 left them after a search in PBEsol, and corrected for its size", "program": "VASP 6.6.1, with our DFT code for the band gap and the permittivities, and pydefect 0.10.1 for the correction", "known_error": "This sort of defect wasn't checked systematically, but donors' levels deeper than 0.1 eV were 0.3 eV from measured ones on average, and anion vacancies' 0.5 eV; it binds localised holes less deeply than our study in r²SCAN, by up to 2 eV in the widest gaps."}, "notes": ["Charges from +4 to −2 were calculated, in a supercell of 63 atoms whose images lie 10.6 Å apart. There, at one mean-value k-point, away from Γ, VASP relaxed 30 defect structures with PBEsol, and then, with r²SCAN+rVV10, the best at each charge that the defect held. A relaxation stops, often at its first step in the second functional, once it is predicted to gain under 4 meV more in the first or 8 meV in the second, and that gain is counted. One that runs out of steps may have up to 50 meV left. The size correction (after Kumagai and Oba) uses a static permittivity of 9.0 to 13.5 by axis."], "caution": "Some of these results are doubtful; see the notes after them.", "values": {"host_band_gap_eV": 1.45, "stable_charges": [4, 3, 2, 0, -2], "further_charges_may_be_stable": true, "transition_levels": [{"charges": "+4/+3", "above_valence_band_eV": 0.13, "below_conduction_band_eV": 1.32}, {"charges": "+3/+2", "above_valence_band_eV": 0.36, "below_conduction_band_eV": 1.09}, {"charges": "+2/0", "above_valence_band_eV": 0.52, "below_conduction_band_eV": 0.93}, {"charges": "0/-2", "above_valence_band_eV": 1.04, "below_conduction_band_eV": 0.41}]}, "structure": {"cell": {"a": 4.021, "c": 16.431}, "sites": [["Mg", "2d", "1/3", "2/3", 0.0957], ["In", "2d", "1/3", "2/3", 0.6714], ["Se", "1a", 0, 0, 0], ["Se", "2d", "1/3", "2/3", 0.404], ["Se", "2d", "1/3", "2/3", 0.8233]], "relaxed_in": "r²SCAN+rVV10", "starting_structure": "a calculated one, made by putting other elements into a structure from the Materials Project or the Crystallography Open Database and relaxing it with the learned potential PET-OMat"}, "ground_state": {"method": "r²SCAN+rVV10", "program": "our DFT code", "energy_above_hull_meV_per_atom": 11, "magnetic_order": "none"}, "notes_on_the_results": {"notes": ["VASP then ran HSE06 on eight of the defect's structures and on the perfect cell, with the atoms held. Those are the states that were stable in r²SCAN or might become so, and the hybrid hasn't tested any other charge. The valence-band top is the perfect cell's highest level, moved by r²SCAN's step from its k-point to the true top, and the gap of 1.4 eV is HSE06's by our DFT code.", "As the Fermi level rises through the gap, the defect's charge goes from +4 to +3, then +2, then 0, then −2. (+4/+3) lies 0.13 eV above the valence-band top and 1.32 eV below the conduction-band bottom. (+3/+2) lies 0.36 eV above the valence-band top and 1.09 eV below the conduction-band bottom. (+2/0) lies 0.52 eV above the valence-band top and 0.93 eV below the conduction-band bottom. It takes more than one electron at once, and there the charge +1 lies at most 0.52 eV higher (which is what a free hole adds to the charge of 0), so the size of any negative U isn't known. (0/−2) lies 1.04 eV above the valence-band top and 0.41 eV below the conduction-band bottom. It takes more than one electron at once (negative U), and there the charge −1 lies 0.30 eV higher.", "Counting from the valence-band top, the study from r²SCAN+rVV10's energies, in the same gap, has (+4/+3) at 0.05 eV; (+3/+2) at 0.35 eV; (+2/0) at 0.53 eV; (0/−1) unsettled at 0.69 eV; (−1/−2) at 1.01 eV. That study's energy at a charge of −1 isn't plain r²SCAN's, whose self-interaction tends to spread a carrier. The trapped hole's energy is taken from its orbital, as calculated in the same structure without that carrier.", "At a charge of −2, its 6 nearest Se (at first 2.68 to 2.80 Å away) move by up to 0.1 Å outwards and 0.1 Å inwards. At a charge of 0, one In atom nearby moves 3.2 Å towards the site, and then has 4 Se at 2.54 to 2.72 Å, and two Se have formed a bond of 2.42 Å. At a charge of +2, one Se atom nearby moves 2.4 Å, into the empty site, and then has 4 Se at 2.58 to 2.83 Å. At a charge of +3, with one unpaired electron and 90% of the atoms' spin on two Se, one Se atom nearby moves 2.7 Å, into the empty site, and then has 5 Se at 2.64 to 2.92 Å. At a charge of +4, one Se atom nearby moves 3.2 Å, into the empty site, and then has 5 Se at 2.45 to 2.73 Å.", "With self-interaction taken out, the study in r²SCAN traps a hole 1.01 eV from the valence-band top, at a charge of −1. Methods can differ by half an eV or more on such a carrier, even on one structure.", "At a charge of +2 at least one starting structure didn't settle, or rearranged the whole cell, and is left out. At a charge of 0 or above, the vacancy's holes can bond the anions around it in many ways. So further starting structures brought those anions together, or moved one towards the empty site. The most promising new structures, if any, were also relaxed in r²SCAN+rVV10, and count where it finds them clearly lower. A still lower one isn't ruled out. That near the valence-band top, and at so high a charge, (+4/+3) may not lie in the gap at all, given the error of the correction for the cell's size.", "At a charge of +2, +3 and +4 it has in effect become Se on Mg's site beside a vacancy of Se. No barrier to that change was calculated, so a plain vacancy may persist, with other levels. Only the nearest neighbours are listed, so longer bonds may be left out.", "The charge +3 is stable by only 0.11 eV, which is within this method's error, so it may not be stable at all.", "The remaining notes are on the crystal's structure and ground state.", "At its size, the gap in r²SCAN+rVV10 is typically 20 to 40% too narrow, by our tests, and can be under half the real one."]}, "run_times": {"this_property": ["Our DFT code, r²SCAN single point, 2 runs (9 atoms): 5 s (72 k-points) and 7 s (225 k-points) on 4 vCPUs.", "Our DFT code, r²SCAN single point with band energies, 2 runs (9 atoms, 72 k-points): 6 s (bands at 4 k-points) and 10 s (bands at 59 k-points) on 4 vCPUs.", "Our DFT code, HSE06 single point (9 atoms, 98 k-points): 62 s on 16 vCPUs (Intel Xeon).", "Our DFT code, r²SCAN single point with band energies (9 atoms, 98 k-points, bands at 4 k-points): 7 s on 4 vCPUs (Intel Xeon 6975P-C).", "Our DFT code, r²SCAN DFPT Γ-point phonons, permittivity and Born charges with their ground state (9 atoms, 144 k-points, 288-point k-mesh for the density and further k-points of its own for the field's response): 3.3 min on 4 vCPUs (AMD EPYC 9R45).", "pydefect, finite-size charge corrections, 44 runs: 2 to 5 s each on 4 vCPUs, summing to 2.0 min.", "Its runs, timed or not, include those on the perfect crystal, and the semilocal search for the defect's structures."]}}